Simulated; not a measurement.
{"formula": "Zr4W2Al3C3", "space_group": "C2/c", "property": "orbital make-up of the electronic states", "method": {"name": "r²SCAN, with Löwdin's projections of the states", "program": "our DFT code", "known_error": "In our tests on 61 crystals, our DFT code and VASP agreed within 0.05 eV on a centre and 1 point on a share nine times in ten, but another choice of orbitals often changes a share by 10 to 60% of itself, and typically moves a centre by 0.1 eV, or by 0.3 for an early metal's d and 0.7 for a metal's p."}, "notes": ["Our DFT code projects the states on free atoms' orbitals, made orthogonal by Löwdin's method, and our own script averages over energy, so counts and shares are approximate.", "A shell's centre is the mean energy of the middle 80% of its filled states, over all its element's atoms, and its marks are the means around their 10% and 90% points. Its count includes its share of the bonds, so a formally empty shell has one too.", "Energies are from the Fermi level, and states are counted down to −17 eV. A shell may have gaps between its marks, so its centre is a mean and needn't be a level. Weight in a distant band can pull a mark far out, and the centre too.", "Densities of states are of both spins, and are converged to about 5%, except beside narrow peaks and in dips. Those at the Fermi level are averaged over about 0.1 eV, so beside a steep edge they take in its tail.", "The rest of the states lies in shells that aren't named, such as most elements' outer s, or in no orbital, as between the atoms. Most metals' empty p shells aren't projected on, so their neighbours' counts and shares take in part of that weight.", "These states are calculated without spin–orbit coupling, which would split W 5d."], "values": {"filled_shells": {"Zr 4d": {"electrons_per_atom": 3.0, "centre_eV": -2.95, "lower_mark_eV": null, "upper_mark_eV": -0.7}, "W 5d": {"electrons_per_atom": 4.8, "centre_eV": -3.3, "lower_mark_eV": -7.3, "upper_mark_eV": -0.8}, "Al 3p": {"electrons_per_atom": 2.2, "centre_eV": -2.97, "lower_mark_eV": -6.7, "upper_mark_eV": -1.1}, "C 2p": {"electrons_per_atom": 3.2, "centre_eV": -4.38, "lower_mark_eV": -5.9, "upper_mark_eV": -2.6}}, "states_at_the_fermi_level_per_eV_per_atom": 0.32, "mean_states_per_eV_per_atom_in_ranges_from_the_fermi_level": {"−1.5 to 0 eV": 0.37, "−0.3 to 0 eV": 0.26, "0 to 0.3 eV": 0.4, "0 to 1.5 eV": 0.42}, "shares_at_the_fermi_level_percent": {"Zr 4d": 50, "W 5d": 28, "Al 3p": 10, "C 2p": 5, "the rest": 6}, "states_at_the_fermi_level_per_eV_per_atom_of_its_element": {"Zr 4d": 0.48, "W 5d": 0.54, "Al 3p": 0.13, "C 2p": 0.065}}, "structure": {"cell": {"a": 9.599, "b": 5.554, "c": 14.266, "beta": 103.18}, "sites": [["Zr", "8f", 0.1152, 0.0793, 0.0959], ["Zr", "8f", 0.2158, 0.0869, 0.4041], ["W", "8f", 0.0603, 0.413, 0.9201], ["Al", "4e", 0, 0.8642, 0.25], ["Al", "8f", 0.1406, 0.4441, 0.2485], ["C", "4c", 0.25, 0.25, 0], ["C", "8f", 0.0806, 0.2581, 0.5]], "relaxed_in": "r²SCAN", "starting_structure": "a calculated one from the Open Quantum Materials Database"}, "ground_state": {"method": "r²SCAN", "program": "our DFT code", "energy_above_hull_meV_per_atom": 75, "magnetic_order": "none"}, "notes_on_the_results": {"notes": ["Part of Zr 4d lies far down, among the s bands, which pull its lower mark down to −7.6 eV, so that isn't given as a value.", "Within 1.5 eV of the Fermi level the density of states, per eV and atom and averaged over about 0.1 eV, is highest (0.50) at −0.95 eV. It stays above half of that from −2.93 to −0.38 eV, which reaches beyond those 1.5 eV. Within 1.5 eV of the Fermi level it is lowest (0.22) at −0.30 eV."]}, "run_times": {"this_property": ["Our DFT code, r²SCAN single point with density of states (24 atoms, 8×8×8 k-mesh, 14×14×14 k-mesh for the density of states): 6.0 min on 16 vCPUs (Intel Xeon)."]}}